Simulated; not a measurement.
{"stack_from_the_bottom_up": "RuAl(110) | about 3 N atoms per nm² | RuAl(110)", "subject": "The electrical resistance and the adhesion of a join that holds foreign atoms, such as an etch, a precursor or the air leaves, as at the floor of a via in a chip's wiring.", "series": ["Conductors on both sides of about 3 N atoms per nm² (what changes is the conductor)", "N between two crystals of RuAl(110) (what changes is its amount)", "About 3 foreign atoms per nm² between two crystals of RuAl(110) (what changes is their element)"], "method": {"structure": "Plane-wave PAW r²SCAN in our DFT code, at 0 K, with a smooth cutoff centred on 510 eV and no spin–orbit coupling. The slab has 102 atoms and 63 Å², with vacuum beyond it and a dipole correction. Its crystals share one plane lattice, at which each bulk was relaxed along the normal. Each lead's outer planes keep that bulk's spacing, and the upper ones move as one block. The rest was relaxed with 12 k-points in the plane and 0.2 eV of Gaussian smearing, without spin.", "search": "The learned potentials PET-MAD-XS and PET-MAD proposed forms, in 1,350 relaxations and short anneals. Those varied each crystal's translation and twin, the foreign atoms' places, those of a compound's unlike atoms, and the number of each lead's atoms at its face (by whole formula units), which come from or go to its bulk. The first, independent searches ended 0.00, 0.04, 0.04 and 0.04 J/m² over PET-MAD's lowest, and others went on from their forms, so a lower one may well exist. r²SCAN relaxed 10 forms, and the lowest that kept both leads' crystals whole is given. The faces, their orientation and the repeat were chosen, and the foreign atoms were kept at the join and from forming a gas's molecules, so their loss wasn't tried.", "resistance": "Landauer transmission at zero bias between two semi-infinite perfect crystals, from plane-wave PAW DFT in our DFT code, in r²SCAN, PBEsol and LAK (the meta-GGA of Lebeda, Aschebrock and Kümmel), all on one structure. The junction's potential comes from a slab of 202 atoms, with about 15 Å or more of each crystal, k-points that span 38 Å or more, a Gaussian smearing of 0.1 eV and no search for lower electronic states. Each crystal's potential comes from a bulk run of its own. The plane waves fade out smoothly around 510 eV in r²SCAN, 480 eV in PBEsol and 570 eV in LAK. The conductance per area, G, is averaged over the electrons' energies at 300 K, with the atoms at rest, and is summed over 86 inequivalent k-points in r²SCAN, on a fixed mesh of 14×12. With G₁ and G₂ the perfect crystals' ballistic conductances, the specific resistance is 1/G − (1/G₁ + 1/G₂)/2, a formula that takes the arriving electrons' directions to be randomised. 1 fΩ m² is 10⁻¹⁵ Ω m².", "adhesion": "The work of separation is the least that was found for a cut at the join, with the foreign atoms free to take any place on either face, so a fast crack may need more. The leads' atoms only relax after each such move, though that can rebuild a face. None comes from or goes to the bulk on parting, so the faces keep any vacancies of the join. The potentials relaxed 681 partings, and r²SCAN their best 6. Those came from two independent searches, whose works agreed within 0.01 J/m². They tried other places for the foreign atoms only in cuts that ran among them or within about a plane of the nearest, though then from any depth, and only relaxed the other cuts. Each half keeps the stack's plane lattice, and was shaken and relaxed by r²SCAN, with no other search for reconstructions. The energies are single points with 26 k-points and 0.15 eV of smearing, extrapolated to none, each with a search for lower electronic states, which tries other magnetic orders in r²SCAN only. PBEsol and RPBE use r²SCAN's structures, scaled evenly to their own mean volume of the two leads."}, "checks_and_errors": {"resistance": "This method missed its lab check. On sharp joins of 27 pairs of elemental metals, the main method differed from the resistances measured in cold, mostly sputtered multilayers by a factor of 1.8 on average, with 16 too high, and several off by over threefold. A magnet counted by a quarter of the sum of its two spins' resistances. Without the 4 pairs that mix most in those samples the mean factor was 1.6. Where two pairs' measurements differ by over 75%, it ordered them rightly 83% of the time. Through a layer of h-BN it was many orders of magnitude under the one measurement, whose transferred sheet may not have been in clean contact. We found no usable measurement for a conducting liner, a residue or a compound's join. As a second code, SIESTA with TBtrans repeated 88 of our smaller junctions in PBEsol, on the same structures and by the same formula. Of those, 53 had a liner or residue, and 81 were drawn at random. It gave no result on 2 more. It hadn't finished 2 more. Our DFT code's whole resistance differed from SIESTA's by a median 1.9%, and by at most 17%.", "adhesion": "Works of adhesion missed our lab check, on 12 similar pairs, nearly all with Cu. Clean cells at 0 K differed from the measurements, most of which were made hot, by 99% of their size on average (10 too high).", "our_tests_of_these_stacks": "In 12 stacks, longer leads with refined k-points moved the resistance by under 4%, but by 9% through graphene. In eight, denser k-points moved the work by under 1%. The structure is far less sure. Nearly tied forms have differed twofold in resistance. In ten such joins a repeat of 1.6 to 2 times the area, with nearly the same amount, changed the resistance by a median 11% and by up to 33%. It changed the work by a median 11% and by up to 43%, except that the weakest join's doubled. Those changes include any misses of the searches. In 12 drawn at random, a search of twice the effort from another seed ended over 0.01 J/m² lower twice and higher twice, by up to 0.09 J/m² (about 4% of a typical work). ", "limits": "A join with foreign atoms is in the lowest form that was found with the conductors' faces free to rearrange, and not as a process would leave it. Leads of one conductor are aligned or twinned, so their clean join has no ordinary grain boundary and little or no resistance, whereas two conductors' has its own. The repeat is too small for wide islands. Semilocal functionals can make an oxide or a halide conduct too well."}, "layers_in_r²SCAN": {"lower RuAl": {"crystal": "CsCl type", "surface_cells": 5, "principal_strains_in_the_plane_percent": [0.0, 0.0], "strain_along_the_normal_percent": 0.0}, "N": {"atoms": {"N": 2}, "atoms_per_nm2": 3.2, "range_of_their_heights_A": 2.16}, "upper RuAl": {"crystal": "CsCl type", "surface_cells": 5, "principal_strains_in_the_plane_percent": [0.0, 0.0], "strain_along_the_normal_percent": 0.0, "least_angle_between_its_closest_rows_and_those_of_the_crystal_below_deg": 0}, "the_conductor's_atoms_at_the_join_beyond_two_perfect_faces": 0}, "resistance": {"by_method": {"r²SCAN": {"specific_resistance_fOhm_m2": 0.459, "conductance_per_fOhm_m2": 0.8367, "perfect_crystal's_ballistic_conductance_per_fOhm_m2": 1.36, "percent_of_channels_reflected": 38.4, "change_in_the_resistance_on_every_other_k_point_percent": -0.3}, "PBEsol": {"specific_resistance_fOhm_m2": 0.447, "conductance_per_fOhm_m2": 0.8474, "perfect_crystal's_ballistic_conductance_per_fOhm_m2": 1.36, "percent_of_channels_reflected": 37.9, "change_in_the_resistance_on_every_other_k_point_percent": 0.4}, "LAK": {"specific_resistance_fOhm_m2": 0.466, "conductance_per_fOhm_m2": 0.8308, "perfect_crystal's_ballistic_conductance_per_fOhm_m2": 1.35, "percent_of_channels_reflected": 38.7, "change_in_the_resistance_on_every_other_k_point_percent": 0.2}}, "range_across_methods_as_percent_of_their_mean": 4.0, "what_it_adds_to_a_via_of_10_by_10_nm_in_r²SCAN_ohm": 4.59}, "adhesion": {"the weakest cut": {"work_of_separation_J_m2": {"r²SCAN": 4.2, "PBEsol": 4.36, "RPBE": 3.38}, "N_atoms_on_each_half": {"lower": 1, "upper": 1}, "outer_layers_of_each_relaxed_half_ending_at_its_face": {"lower": "5 Al + 5 Ru / 5 Al + 5 Ru / 1 N", "upper": "5 Al + 5 Ru / 5 Al + 5 Ru / 1 N"}, "work_functions_of_the_parted_faces_in_r²SCAN_eV": {"lower half": 4.9, "upper half": 4.9}}}, "other_low_forms": [{"r²SCAN_energy_over_the_given_form_J_m2": 0.014, "r²SCAN_specific_resistance_fOhm_m2": 0.404}, {"r²SCAN_energy_over_the_given_form_J_m2": 0.016, "r²SCAN_specific_resistance_fOhm_m2": 0.471}], "with_copper_for_comparison": {"Cu(111) | about 3 N atoms per nm² | Cu(111)": {"specific_resistance_fOhm_m2": {"r²SCAN": 0.542, "PBEsol": 0.532, "LAK": 0.56}, "work_of_separation_J_m2": {"r²SCAN": 2.88, "PBEsol": 3.02, "RPBE": 1.98}}}, "bonds_and_charges_in_r²SCAN": {"N": {"its_atoms": {"N": {"atoms": 2, "mean_bader_charge_e": -1.76, "mean_hirshfeld_moment_muB": 0.0}}, "their_neighbours": {"N-Al": {"shortest_A": 1.84, "within_2.3_A": {"for_each_atom": 2.0, "mean_A": 1.84}}, "N-Ru": {"shortest_A": 2.08, "within_2.59_A": {"for_each_atom": 4.0, "mean_A": 2.09}}}, "the_leads'_atoms_within_its_range_of_heights": {"Al": {"atoms": 5, "mean_bader_charge_e": 2.15, "mean_hirshfeld_moment_muB": 0.0}, "Ru": {"atoms": 5, "mean_bader_charge_e": -1.68, "mean_hirshfeld_moment_muB": 0.0}}, "the_leads'_atoms_that_it_touches_beyond_that_range": {"Al": {"atoms": 2, "mean_bader_charge_e": 2.27, "mean_hirshfeld_moment_muB": 0.0}, "Ru": {"atoms": 4, "mean_bader_charge_e": -1.4, "mean_hirshfeld_moment_muB": 0.0}}}, "the leads' deeper relaxed planes": {"lower RuAl": {"Al": {"atoms": 9, "mean_bader_charge_e": 2.11, "mean_hirshfeld_moment_muB": 0.0}, "Ru": {"atoms": 8, "mean_bader_charge_e": -2.23, "mean_hirshfeld_moment_muB": 0.0}}, "upper RuAl": {"Ru": {"atoms": 10, "mean_bader_charge_e": -2.16, "mean_hirshfeld_moment_muB": -0.01}, "Al": {"atoms": 10, "mean_bader_charge_e": 2.12, "mean_hirshfeld_moment_muB": 0.0}}}, "net_bader_charge_e_per_nm2": {"N": -5.6}}, "notes": ["From the bottom up, the repeat's layers of atoms around the N are 5 Al + 5 Ru / 5 Al + 5 Ru / 1 N / 5 Al + 5 Ru / 1 N / 5 Al + 5 Ru / 5 Al + 5 Ru, with 2.1, 1.1, 1.1, 1.1, 1.1 and 2.1 Å between their mean heights. The plane there that the fewest bonds between the leads' atoms cross has 95% as many as in the lower crystal, counting a bond as fading from 2.66 to 2.97 Å.", "r²SCAN found moments of up to 0.4 μB in the stack, 0.4 μB in the lower half and 0.3 μB in the upper half, counting the slab's far faces. The other methods' single points lost them, so those moments may be an artefact of r²SCAN."], "structure": {"about": "The relaxed slab. Its first 20 atoms and its next 20 are perfect crystal, which the lower and the upper lead continue.", "cell_A": [[7.3069, 0.0, 0.0], [2.4356, 8.6113, 0.0], [0.0, 0.0, 33.0]], "atoms_A": [["Al", 7.307, 2.583, 8.609], ["Al", 2.436, 6.028, 8.609], ["Al", 2.436, 0.861, 8.609], ["Al", 4.871, 4.306, 8.609], ["Al", 7.307, 7.75, 8.609], ["Ru", 4.871, 1.722, 8.609], ["Ru", 7.307, 5.167, 8.609], ["Ru", 0.0, 0.0, 8.609], ["Ru", 2.436, 3.445, 8.609], ["Ru", 4.871, 6.889, 8.609], ["Al", 6.089, 0.861, 6.5], ["Al", 1.218, 4.306, 6.5], ["Al", 3.653, 7.75, 6.5], ["Al", 3.653, 2.583, 6.5], ["Al", 6.089, 6.028, 6.5], ["Ru", 3.653, 0.0, 6.5], ["Ru", 6.089, 3.445, 6.5], ["Ru", 8.525, 6.889, 6.5], ["Ru", 1.218, 1.722, 6.5], ["Ru", 3.653, 5.167, 6.5], ["Ru", 3.536, 5.009, 23.497], ["Ru", 5.971, 8.454, 23.497], ["Ru", 5.971, 3.287, 23.497], ["Ru", 8.407, 6.732, 23.497], ["Ru", 1.1, 1.565, 23.497], ["Al", 5.971, 5.871, 23.497], ["Al", 5.971, 0.704, 23.497], ["Al", 8.407, 4.148, 23.497], ["Al", 3.536, 7.593, 23.497], ["Al", 3.536, 2.426, 23.497], ["Ru", 4.754, 6.732, 25.606], ["Ru", 4.754, 1.565, 25.606], ["Ru", 7.189, 5.009, 25.606], ["Ru", 9.625, 8.454, 25.606], ["Ru", 2.318, 3.287, 25.606], ["Al", 7.189, 7.593, 25.606], ["Al", 7.189, 2.426, 25.606], ["Al", 2.318, 5.871, 25.606], ["Al", 2.318, 0.704, 25.606], ["Al", 4.754, 4.148, 25.606], ["Al", 3.713, 7.843, 14.76], ["Al", 3.475, 2.33, 15.235], ["Al", 6.072, 5.962, 14.956], ["Al", 6.029, 0.78, 14.999], ["Al", 8.424, 4.212, 15.041], ["Ru", 8.496, 6.804, 14.994], ["Ru", 1.108, 1.675, 15.002], ["Ru", 3.595, 5.086, 15.001], ["Ru", 6.079, 8.497, 15.003], ["Ru", 6.002, 3.369, 15.008], ["Al", 2.444, 6.049, 12.797], ["Al", 2.399, 0.84, 12.864], ["Al", 4.992, 4.444, 12.632], ["Al", 7.29, 7.719, 12.855], ["Al", 7.298, 2.576, 12.842], ["Ru", 7.354, 5.146, 12.861], ["Ru", 7.244, 0.008, 12.816], ["Ru", 2.423, 3.431, 12.863], ["Ru", 4.871, 6.884, 12.809], ["Ru", 4.842, 1.703, 12.852], ["Al", 1.221, 4.307, 10.712], ["Al", 3.649, 7.761, 10.71], ["Al", 3.655, 2.592, 10.692], ["Al", 6.11, 6.035, 10.695], ["Al", 6.084, 0.866, 10.695], ["Ru", 6.105, 3.43, 10.688], ["Ru", 8.525, 6.891, 10.708], ["Ru", 1.225, 1.732, 10.735], ["Ru", 3.641, 5.175, 10.685], ["Ru", 3.656, 0.009, 10.736], ["Ru", 9.657, 8.473, 17.145], ["Ru", 2.322, 3.297, 17.184], ["Ru", 4.768, 6.745, 17.132], ["Ru", 4.817, 1.56, 17.178], ["Ru", 7.148, 5.032, 17.134], ["Al", 2.356, 0.727, 17.141], ["Al", 4.75, 4.129, 17.209], ["Al", 7.202, 7.603, 17.162], ["Al", 7.207, 2.459, 17.153], ["Al", 2.201, 5.737, 17.377], ["Ru", 1.097, 1.551, 19.261], ["Ru", 3.549, 4.997, 19.324], ["Ru", 5.964, 8.439, 19.263], ["Ru", 5.97, 3.285, 19.295], ["Ru", 8.388, 6.748, 19.319], ["Al", 3.54, 2.411, 19.277], ["Al", 5.967, 5.866, 19.278], ["Al", 5.975, 0.698, 19.294], ["Al", 8.383, 4.139, 19.297], ["Al", 3.533, 7.58, 19.301], ["Ru", 2.323, 3.287, 21.397], ["Ru", 4.754, 6.732, 21.402], ["Ru", 4.758, 1.567, 21.398], ["Ru", 7.19, 5.016, 21.403], ["Ru", 9.626, 8.455, 21.404], ["Al", 4.765, 4.143, 21.414], ["Al", 7.177, 7.606, 21.407], ["Al", 7.2, 2.425, 21.392], ["Al", 2.317, 5.872, 21.408], ["Al", 2.321, 0.708, 21.387], ["N", 4.216, 3.384, 13.921], ["N", 2.975, 6.791, 16.079]]}, "run_times": ["r²SCAN relaxation of a bulk crystal, in our DFT code (2 atoms): 8 s on 16 vCPUs (AMD EPYC).", "r²SCAN relaxation of the bulk crystals on their common plane lattice, in our DFT code (2 atoms): 15 s on 16 vCPUs (AMD EPYC).", "search for the stack's forms with the learned potentials PET-MAD-XS and PET-MAD, 7 runs (102 atoms): 899 to 1,499 s each on 16 vCPUs (AMD EPYC, Intel Xeon).", "r²SCAN relaxation of the stack, in our DFT code, 10 runs (100 to 102 atoms): 181 to 612 s each on 16 vCPUs (AMD EPYC, Intel Xeon).", "r²SCAN single point of a strained bulk crystal, in our DFT code (2 atoms): 18 s on 16 vCPUs (AMD EPYC).", "r²SCAN single point, in our DFT code, 5 runs (41 to 102 atoms): 435 to 5,290 s each on 16 vCPUs (AMD EPYC, Intel Xeon).", "search for the weakest cut with the learned potentials PET-MAD-XS and PET-MAD, 2 runs (102 atoms): 174 to 176 s each on 16 vCPUs (AMD EPYC).", "r²SCAN relaxation of one of the parted halves, in our DFT code, 12 runs (41 to 61 atoms): 38 to 89 s each on 16 vCPUs (AMD EPYC, Intel Xeon).", "PBEsol relaxation of a bulk crystal, in our DFT code (2 atoms): 12 s on 16 vCPUs (AMD EPYC).", "PBEsol single point, in our DFT code, 2 runs (41 to 61 atoms): 78 to 181 s each on 16 vCPUs (AMD EPYC, Intel Xeon).", "RPBE relaxation of a bulk crystal, in our DFT code (2 atoms): 10 s on 16 vCPUs (AMD EPYC).", "RPBE single point, in our DFT code, 2 runs (41 to 61 atoms): 91 to 180 s each on 16 vCPUs (AMD EPYC).", "PBEsol single point, in our DFT code (102 atoms): 20 s on one H100.", "RPBE single point, in our DFT code (102 atoms): 18 s on one H100.", "r²SCAN transmission in our DFT code, 3 runs (202 atoms): 71 to 82 s each on one H100.", "PBEsol transmission in our DFT code (202 atoms): 65 s on one H100.", "LAK transmission in our DFT code (202 atoms): 85 s on one H100."]}